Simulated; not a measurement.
{"series": "the O vacancy in a stack of amorphous SiO₂ on monolayer MoS₂, by its depth at interface 2, monolayer MoS₂ over amorphous SiO₂", "what_changes": "its depth, and with it the local bonds and strain, and the potential of any built-in field, which in a glass is an accident of this small cell", "about": "These values are gathered from the members' own records, and the series may have further members that aren't given here. A pair of members is compared in the methods that have both. The methods disagree on it if two put it in opposite orders, each by more than any stated margin, and it's otherwise too close to tell if one is within that margin. Signs are counted likewise. A percentage is null where the mean size is within the margin. Agreement between methods doesn't show that they're right.", "quantities": [{"quantity": "the level +2/+1, in eV over the valence edge of monolayer MoS₂", "methods_and_checks": ["Plane-wave PAW DFT, with waves that fade out about a cutoff of 510 eV and end at 561, the one k-point (¼, ¼, ¼) and 0.01 eV of Gaussian smearing. The meta-GGA r²SCAN and the screened hybrid HSE06 each relaxed all the atoms, at a fixed lattice. In this stack r²SCAN has rVV10 and HSE06 has D3(BJ), and the others have no dispersion. In the model that corrects for periodic images, the sheet has its bulk crystal's permittivities over one layer's spacing, and a further 0.6 Å of vacuum, with smoothed edges, parts it from the insulator on each side. That width was fitted to the far atoms' potentials in 58 charged states of such stacks with glasses, and in five with h-BN. Each cell is a periodic stack of 200 to 350 atoms or so, and a charge's images are corrected for in a model of layered dielectrics. Each charge has the lowest form that a search found near that site with the charge kept at the defect. Where a level lies outside the stack's gap, one of its charges is only metastable, and may lie several eV over a form that gives its carrier to the bands. A layer's band edges are calculated apart, in the same functional on a k-mesh, and lined up by the potential at its inner atoms. They are the bulk material's, and lack a thin layer's confinement, though a monolayer's are those of the lone sheet. A crystal's have r²SCAN's shift from spin–orbit coupling, which nothing else has, and a glass's lie in the tails of its bands. Against 10 measured levels of dangling bonds at Si and SiC under SiO₂, HSE06 was 0.58 eV off on average (28% of the gap). That failed our check, as it did no better between like cases than predicting no change. On Si its +1/0 levels were on average 0.31 eV too low (28%), and its 0/−1 levels 0.13 eV too high (12%). On SiC those of a C adatom over a second-layer C, which may not be the measured centre, were 2.01 eV too high (62%). Against 46 measured levels of main-group defects in bulk crystals, placed in the middle of such stacks' channels, HSE06 gave a value for 43, and was 0.13 eV off on average (7% of the gap). That missed our marks, but beat predicting no change between like cases. Against 24 measured levels of transition metals placed likewise, HSE06 was 0.18 eV off on average (13% of the gap). That passed our check. Against 9 measured levels in insulators, which are less surely assigned, HSE06 gave a value for 7, and was 0.54 eV off on average (8% of the insulator's calculated gap), mostly too low. That missed our marks, but beat predicting no change between like cases. Against 36 measured valence offsets at insulators, HSE06 was 0.73 eV off on average (36% of their size), mostly too low. That missed our marks, but beat predicting no change between like cases. HSE06's isotropic hyperfine couplings were a median of 22% from 9 measured ones. That missed our marks, but beat predicting no change between like cases."], "members": [{"member": "7.3 Å into the amorphous SiO₂ from interface 2, monolayer MoS₂ over amorphous SiO₂ (at O170, which was bonded to two Si)", "note": "In HSE06 these two charges are never the lowest together. In HSE06's charge +2 the atoms that have moved or rebonded reach nearly or right across the cell, so that form may need its own periodic images. ", "HSE06": 1.3, "HISS": 1.48, "TASK": 1.26, "r²SCAN": 1.05}, {"member": "6.5 Å into the amorphous SiO₂ from interface 2, monolayer MoS₂ over amorphous SiO₂ (at O160, which was bonded to two Si)", "note": "In HSE06 these two charges are never the lowest together. In r²SCAN charge +1 lies 1.10 eV lower, by its relaxation alone, once the defect has moved to a site nearby, which isn't counted here. In HSE06's charge +2 the whole sheet has slid along the film, as only so small a cell allows. That is in its energy. A cell of twice the area moves HSE06's energy of charge +1 by -0.16 eV, so the values aren't converged to better than that.", "HSE06": 0.81, "HISS": 0.95, "TASK": 0.18, "r²SCAN": 0.47}, {"member": "5.5 Å into the amorphous SiO₂ from interface 2, monolayer MoS₂ over amorphous SiO₂ (at O103, which was bonded to two Si)", "note": "In HSE06 these two charges are never the lowest together. A cell of twice the area moves HSE06's energy of charge +2 by +0.17 eV, so the values aren't converged to better than that.", "HSE06": 0.0, "HISS": 0.11, "TASK": -0.21, "r²SCAN": -0.33}, {"member": "4.0 Å into the amorphous SiO₂ from interface 2, monolayer MoS₂ over amorphous SiO₂ (at O150, which was bonded to two Si)", "note": "In HSE06 these two charges are never the lowest together.", "HSE06": -0.14, "HISS": -0.11, "TASK": -0.53, "r²SCAN": -0.49}, {"member": "3.5 Å into the amorphous SiO₂ from interface 2, monolayer MoS₂ over amorphous SiO₂ (at O162, which was bonded to two Si)", "note": "In HSE06 these two charges are never the lowest together. In HSE06's charge +2 and +1 the whole sheet has slid along the film, as only so small a cell allows. That is in its energy. In HSE06's charge +2 and +1 the atoms that have moved or rebonded reach nearly or right across the cell, so that form may need its own periodic images. ", "HSE06": 0.71, "HISS": 0.81, "TASK": 0.62, "r²SCAN": 0.38}, {"member": "3.2 Å into the amorphous SiO₂ from interface 2, monolayer MoS₂ over amorphous SiO₂ (at O139, which was bonded to two Si)", "note": "In HSE06 these two charges are never the lowest together. In charge +2 the atoms ended in different forms in HSE06 and r²SCAN, so part of their difference is one of structure. A cell of twice the area moves HSE06's energy of charge +2 by +0.16 eV, so the values aren't converged to better than that.", "HSE06": -0.15, "HISS": -0.06, "TASK": -0.12, "r²SCAN": -0.49}], "agreement": {"margin": 0.05, "HISS against HSE06": {"on_each_member's_sign": {"agree": 5, "disagree": 0, "too_close_to_tell": 1}, "on_each_pair's_order": {"agree": 14, "disagree": 0, "too_close_to_tell": 1}, "mean_difference": 0.108, "mean_absolute_difference_as_percent_of_the_mean_size": 20.9, "mean_absolute_difference_in_changes_between_members_as_percent_of_their_mean_size": 8.4}, "TASK against HSE06": {"on_each_member's_sign": {"agree": 5, "disagree": 0, "too_close_to_tell": 1}, "on_each_pair's_order": {"agree": 12, "disagree": 2, "too_close_to_tell": 1}, "mean_difference": -0.222, "mean_absolute_difference_as_percent_of_the_mean_size": 44.7, "mean_absolute_difference_in_changes_between_members_as_percent_of_their_mean_size": 41.4}, "r²SCAN against HSE06": {"on_each_member's_sign": {"agree": 5, "disagree": 0, "too_close_to_tell": 1}, "on_each_pair's_order": {"agree": 14, "disagree": 0, "too_close_to_tell": 1}, "mean_difference": -0.323, "mean_absolute_difference_as_percent_of_the_mean_size": 62.4, "mean_absolute_difference_in_changes_between_members_as_percent_of_their_mean_size": 5.0}}}, {"quantity": "the level +2/0, in eV over the valence edge of monolayer MoS₂", "methods_and_checks": ["Plane-wave PAW DFT, with waves that fade out about a cutoff of 510 eV and end at 561, the one k-point (¼, ¼, ¼) and 0.01 eV of Gaussian smearing. The meta-GGA r²SCAN and the screened hybrid HSE06 each relaxed all the atoms, at a fixed lattice. In this stack r²SCAN has rVV10 and HSE06 has D3(BJ), and the others have no dispersion. In the model that corrects for periodic images, the sheet has its bulk crystal's permittivities over one layer's spacing, and a further 0.6 Å of vacuum, with smoothed edges, parts it from the insulator on each side. That width was fitted to the far atoms' potentials in 58 charged states of such stacks with glasses, and in five with h-BN. Each cell is a periodic stack of 200 to 350 atoms or so, and a charge's images are corrected for in a model of layered dielectrics. Each charge has the lowest form that a search found near that site with the charge kept at the defect. Where a level lies outside the stack's gap, one of its charges is only metastable, and may lie several eV over a form that gives its carrier to the bands. A layer's band edges are calculated apart, in the same functional on a k-mesh, and lined up by the potential at its inner atoms. They are the bulk material's, and lack a thin layer's confinement, though a monolayer's are those of the lone sheet. A crystal's have r²SCAN's shift from spin–orbit coupling, which nothing else has, and a glass's lie in the tails of its bands. Against 10 measured levels of dangling bonds at Si and SiC under SiO₂, HSE06 was 0.58 eV off on average (28% of the gap). That failed our check, as it did no better between like cases than predicting no change. On Si its +1/0 levels were on average 0.31 eV too low (28%), and its 0/−1 levels 0.13 eV too high (12%). On SiC those of a C adatom over a second-layer C, which may not be the measured centre, were 2.01 eV too high (62%). Against 46 measured levels of main-group defects in bulk crystals, placed in the middle of such stacks' channels, HSE06 gave a value for 43, and was 0.13 eV off on average (7% of the gap). That missed our marks, but beat predicting no change between like cases. Against 24 measured levels of transition metals placed likewise, HSE06 was 0.18 eV off on average (13% of the gap). That passed our check. Against 9 measured levels in insulators, which are less surely assigned, HSE06 gave a value for 7, and was 0.54 eV off on average (8% of the insulator's calculated gap), mostly too low. That missed our marks, but beat predicting no change between like cases. Against 36 measured valence offsets at insulators, HSE06 was 0.73 eV off on average (36% of their size), mostly too low. That missed our marks, but beat predicting no change between like cases. HSE06's isotropic hyperfine couplings were a median of 22% from 9 measured ones. That missed our marks, but beat predicting no change between like cases."], "members": [{"member": "7.3 Å into the amorphous SiO₂ from interface 2, monolayer MoS₂ over amorphous SiO₂ (at O170, which was bonded to two Si)", "note": "In HSE06's charge +2 the atoms that have moved or rebonded reach nearly or right across the cell, so that form may need its own periodic images. ", "HSE06": 0.1, "HISS": 0.24, "TASK": 0.07, "r²SCAN": -0.11}, {"member": "6.5 Å into the amorphous SiO₂ from interface 2, monolayer MoS₂ over amorphous SiO₂ (at O160, which was bonded to two Si)", "note": "In r²SCAN charge +1 lies 1.10 eV lower, by its relaxation alone, once the defect has moved to a site nearby, which isn't counted here. In HSE06's charge +2 the whole sheet has slid along the film, as only so small a cell allows. That is in its energy. A cell of twice the area moves HSE06's energy of charge +1 by -0.16 eV, so the values aren't converged to better than that.", "HSE06": -0.69, "HISS": -0.57, "TASK": -0.9, "r²SCAN": -0.93}, {"member": "5.5 Å into the amorphous SiO₂ from interface 2, monolayer MoS₂ over amorphous SiO₂ (at O103, which was bonded to two Si)", "note": "A cell of twice the area moves HSE06's energy of charge +2 by +0.17 eV, so the values aren't converged to better than that.", "HSE06": -0.89, "HISS": -0.77, "TASK": -0.97, "r²SCAN": -1.1}, {"member": "4.0 Å into the amorphous SiO₂ from interface 2, monolayer MoS₂ over amorphous SiO₂ (at O150, which was bonded to two Si)", "HSE06": -0.35, "HISS": -0.27, "TASK": -0.56, "r²SCAN": -0.61}, {"member": "3.5 Å into the amorphous SiO₂ from interface 2, monolayer MoS₂ over amorphous SiO₂ (at O162, which was bonded to two Si)", "note": "In HSE06's charge +2 and +1 the whole sheet has slid along the film, as only so small a cell allows. That is in its energy. In HSE06's charge +2 and +1 the atoms that have moved or rebonded reach nearly or right across the cell, so that form may need its own periodic images. ", "HSE06": 0.36, "HISS": 0.39, "TASK": 0.21, "r²SCAN": 0.05}, {"member": "3.2 Å into the amorphous SiO₂ from interface 2, monolayer MoS₂ over amorphous SiO₂ (at O139, which was bonded to two Si)", "note": "In charge +2 the atoms ended in different forms in HSE06 and r²SCAN, so part of their difference is one of structure. A cell of twice the area moves HSE06's energy of charge +2 by +0.16 eV, so the values aren't converged to better than that.", "HSE06": -0.58, "HISS": -0.51, "TASK": -0.68, "r²SCAN": -0.79}], "agreement": {"margin": 0.05, "HISS against HSE06": {"on_each_member's_sign": {"agree": 6, "disagree": 0}, "on_each_pair's_order": {"agree": 15, "disagree": 0}, "mean_difference": 0.0933, "mean_absolute_difference_as_percent_of_the_mean_size": 18.9, "mean_absolute_difference_in_changes_between_members_as_percent_of_their_mean_size": 8.4}, "TASK against HSE06": {"on_each_member's_sign": {"agree": 6, "disagree": 0}, "on_each_pair's_order": {"agree": 15, "disagree": 0}, "mean_difference": -0.13, "mean_absolute_difference_as_percent_of_the_mean_size": 26.3, "mean_absolute_difference_in_changes_between_members_as_percent_of_their_mean_size": 15.1}, "r²SCAN against HSE06": {"on_each_member's_sign": {"agree": 4, "disagree": 1, "too_close_to_tell": 1}, "on_each_pair's_order": {"agree": 15, "disagree": 0}, "mean_difference": -0.24, "mean_absolute_difference_as_percent_of_the_mean_size": 48.5, "mean_absolute_difference_in_changes_between_members_as_percent_of_their_mean_size": 7.7}}}, {"quantity": "the level +1/0, in eV over the valence edge of monolayer MoS₂", "methods_and_checks": ["Plane-wave PAW DFT, with waves that fade out about a cutoff of 510 eV and end at 561, the one k-point (¼, ¼, ¼) and 0.01 eV of Gaussian smearing. The meta-GGA r²SCAN and the screened hybrid HSE06 each relaxed all the atoms, at a fixed lattice. In this stack r²SCAN has rVV10 and HSE06 has D3(BJ), and the others have no dispersion. In the model that corrects for periodic images, the sheet has its bulk crystal's permittivities over one layer's spacing, and a further 0.6 Å of vacuum, with smoothed edges, parts it from the insulator on each side. That width was fitted to the far atoms' potentials in 58 charged states of such stacks with glasses, and in five with h-BN. Each cell is a periodic stack of 200 to 350 atoms or so, and a charge's images are corrected for in a model of layered dielectrics. Each charge has the lowest form that a search found near that site with the charge kept at the defect. Where a level lies outside the stack's gap, one of its charges is only metastable, and may lie several eV over a form that gives its carrier to the bands. A layer's band edges are calculated apart, in the same functional on a k-mesh, and lined up by the potential at its inner atoms. They are the bulk material's, and lack a thin layer's confinement, though a monolayer's are those of the lone sheet. A crystal's have r²SCAN's shift from spin–orbit coupling, which nothing else has, and a glass's lie in the tails of its bands. Against 10 measured levels of dangling bonds at Si and SiC under SiO₂, HSE06 was 0.58 eV off on average (28% of the gap). That failed our check, as it did no better between like cases than predicting no change. On Si its +1/0 levels were on average 0.31 eV too low (28%), and its 0/−1 levels 0.13 eV too high (12%). On SiC those of a C adatom over a second-layer C, which may not be the measured centre, were 2.01 eV too high (62%). Against 46 measured levels of main-group defects in bulk crystals, placed in the middle of such stacks' channels, HSE06 gave a value for 43, and was 0.13 eV off on average (7% of the gap). That missed our marks, but beat predicting no change between like cases. Against 24 measured levels of transition metals placed likewise, HSE06 was 0.18 eV off on average (13% of the gap). That passed our check. Against 9 measured levels in insulators, which are less surely assigned, HSE06 gave a value for 7, and was 0.54 eV off on average (8% of the insulator's calculated gap), mostly too low. That missed our marks, but beat predicting no change between like cases. Against 36 measured valence offsets at insulators, HSE06 was 0.73 eV off on average (36% of their size), mostly too low. That missed our marks, but beat predicting no change between like cases. HSE06's isotropic hyperfine couplings were a median of 22% from 9 measured ones. That missed our marks, but beat predicting no change between like cases."], "members": [{"member": "7.3 Å into the amorphous SiO₂ from interface 2, monolayer MoS₂ over amorphous SiO₂ (at O170, which was bonded to two Si)", "note": "In HSE06 these two charges are never the lowest together. In HSE06's charge +2 the atoms that have moved or rebonded reach nearly or right across the cell, so that form may need its own periodic images. ", "HSE06": -1.11, "HISS": -1.0, "TASK": -1.12, "r²SCAN": -1.27}, {"member": "6.5 Å into the amorphous SiO₂ from interface 2, monolayer MoS₂ over amorphous SiO₂ (at O160, which was bonded to two Si)", "note": "In HSE06 these two charges are never the lowest together. In r²SCAN charge +1 lies 1.10 eV lower, by its relaxation alone, once the defect has moved to a site nearby, which isn't counted here. In HSE06's charge +2 the whole sheet has slid along the film, as only so small a cell allows. That is in its energy. A cell of twice the area moves HSE06's energy of charge +1 by -0.16 eV, so the values aren't converged to better than that.", "HSE06": -2.19, "HISS": -2.09, "TASK": -1.99, "r²SCAN": -2.32}, {"member": "5.5 Å into the amorphous SiO₂ from interface 2, monolayer MoS₂ over amorphous SiO₂ (at O103, which was bonded to two Si)", "note": "In HSE06 these two charges are never the lowest together. A cell of twice the area moves HSE06's energy of charge +2 by +0.17 eV, so the values aren't converged to better than that.", "HSE06": -1.78, "HISS": -1.65, "TASK": -1.74, "r²SCAN": -1.88}, {"member": "4.0 Å into the amorphous SiO₂ from interface 2, monolayer MoS₂ over amorphous SiO₂ (at O150, which was bonded to two Si)", "note": "In HSE06 these two charges are never the lowest together.", "HSE06": -0.55, "HISS": -0.42, "TASK": -0.59, "r²SCAN": -0.74}, {"member": "3.5 Å into the amorphous SiO₂ from interface 2, monolayer MoS₂ over amorphous SiO₂ (at O162, which was bonded to two Si)", "note": "In HSE06 these two charges are never the lowest together. In HSE06's charge +2 and +1 the whole sheet has slid along the film, as only so small a cell allows. That is in its energy. In HSE06's charge +2 and +1 the atoms that have moved or rebonded reach nearly or right across the cell, so that form may need its own periodic images. ", "HSE06": 0.01, "HISS": -0.02, "TASK": -0.2, "r²SCAN": -0.28}, {"member": "3.2 Å into the amorphous SiO₂ from interface 2, monolayer MoS₂ over amorphous SiO₂ (at O139, which was bonded to two Si)", "note": "In HSE06 these two charges are never the lowest together. In charge +2 the atoms ended in different forms in HSE06 and r²SCAN, so part of their difference is one of structure. A cell of twice the area moves HSE06's energy of charge +2 by +0.16 eV, so the values aren't converged to better than that.", "HSE06": -1.0, "HISS": -0.96, "TASK": -1.24, "r²SCAN": -1.1}], "agreement": {"margin": 0.05, "HISS against HSE06": {"on_each_member's_sign": {"agree": 5, "disagree": 0, "too_close_to_tell": 1}, "on_each_pair's_order": {"agree": 14, "disagree": 0, "too_close_to_tell": 1}, "mean_difference": 0.08, "mean_absolute_difference_as_percent_of_the_mean_size": 8.1, "mean_absolute_difference_in_changes_between_members_as_percent_of_their_mean_size": 7.3}, "TASK against HSE06": {"on_each_member's_sign": {"agree": 5, "disagree": 0, "too_close_to_tell": 1}, "on_each_pair's_order": {"agree": 14, "disagree": 1}, "mean_difference": -0.0433, "mean_absolute_difference_as_percent_of_the_mean_size": 11.1, "mean_absolute_difference_in_changes_between_members_as_percent_of_their_mean_size": 20.1}, "r²SCAN against HSE06": {"on_each_member's_sign": {"agree": 5, "disagree": 0, "too_close_to_tell": 1}, "on_each_pair's_order": {"agree": 15, "disagree": 0}, "mean_difference": -0.162, "mean_absolute_difference_as_percent_of_the_mean_size": 14.6, "mean_absolute_difference_in_changes_between_members_as_percent_of_their_mean_size": 8.4}}}, {"quantity": "the formation energy of charge +2, in eV, with atoms exchanged with their elements and the Fermi level at the valence edge of monolayer MoS₂", "methods_and_checks": ["Plane-wave PAW DFT, with waves that fade out about a cutoff of 510 eV and end at 561, the one k-point (¼, ¼, ¼) and 0.01 eV of Gaussian smearing. The meta-GGA r²SCAN and the screened hybrid HSE06 each relaxed all the atoms, at a fixed lattice. In this stack r²SCAN has rVV10 and HSE06 has D3(BJ), and the others have no dispersion. In the model that corrects for periodic images, the sheet has its bulk crystal's permittivities over one layer's spacing, and a further 0.6 Å of vacuum, with smoothed edges, parts it from the insulator on each side. That width was fitted to the far atoms' potentials in 58 charged states of such stacks with glasses, and in five with h-BN. Each cell is a periodic stack of 200 to 350 atoms or so, and a charge's images are corrected for in a model of layered dielectrics. Each charge has the lowest form that a search found near that site with the charge kept at the defect. Where a level lies outside the stack's gap, one of its charges is only metastable, and may lie several eV over a form that gives its carrier to the bands. A layer's band edges are calculated apart, in the same functional on a k-mesh, and lined up by the potential at its inner atoms. They are the bulk material's, and lack a thin layer's confinement, though a monolayer's are those of the lone sheet. A crystal's have r²SCAN's shift from spin–orbit coupling, which nothing else has, and a glass's lie in the tails of its bands. Against 10 measured levels of dangling bonds at Si and SiC under SiO₂, HSE06 was 0.58 eV off on average (28% of the gap). That failed our check, as it did no better between like cases than predicting no change. On Si its +1/0 levels were on average 0.31 eV too low (28%), and its 0/−1 levels 0.13 eV too high (12%). On SiC those of a C adatom over a second-layer C, which may not be the measured centre, were 2.01 eV too high (62%). Against 46 measured levels of main-group defects in bulk crystals, placed in the middle of such stacks' channels, HSE06 gave a value for 43, and was 0.13 eV off on average (7% of the gap). That missed our marks, but beat predicting no change between like cases. Against 24 measured levels of transition metals placed likewise, HSE06 was 0.18 eV off on average (13% of the gap). That passed our check. Against 9 measured levels in insulators, which are less surely assigned, HSE06 gave a value for 7, and was 0.54 eV off on average (8% of the insulator's calculated gap), mostly too low. That missed our marks, but beat predicting no change between like cases. Against 36 measured valence offsets at insulators, HSE06 was 0.73 eV off on average (36% of their size), mostly too low. That missed our marks, but beat predicting no change between like cases. HSE06's isotropic hyperfine couplings were a median of 22% from 9 measured ones. That missed our marks, but beat predicting no change between like cases."], "members": [{"member": "7.3 Å into the amorphous SiO₂ from interface 2, monolayer MoS₂ over amorphous SiO₂ (at O170, which was bonded to two Si)", "note": "In HSE06's charge +2 the atoms that have moved or rebonded reach nearly or right across the cell, so that form may need its own periodic images. ", "HSE06": 5.6, "HISS": 5.61, "r²SCAN": 6.15}, {"member": "6.5 Å into the amorphous SiO₂ from interface 2, monolayer MoS₂ over amorphous SiO₂ (at O160, which was bonded to two Si)", "note": "In r²SCAN charge +1 lies 1.10 eV lower, by its relaxation alone, once the defect has moved to a site nearby, which isn't counted here. In HSE06's charge +2 the whole sheet has slid along the film, as only so small a cell allows. That is in its energy. A cell of twice the area moves HSE06's energy of charge +1 by -0.16 eV, so the values aren't converged to better than that.", "HSE06": 6.74, "HISS": 6.74, "r²SCAN": 7.36}, {"member": "5.5 Å into the amorphous SiO₂ from interface 2, monolayer MoS₂ over amorphous SiO₂ (at O103, which was bonded to two Si)", "note": "A cell of twice the area moves HSE06's energy of charge +2 by +0.17 eV, so the values aren't converged to better than that.", "HSE06": 7.03, "HISS": 7.03, "r²SCAN": 7.59}, {"member": "4.0 Å into the amorphous SiO₂ from interface 2, monolayer MoS₂ over amorphous SiO₂ (at O150, which was bonded to two Si)", "HSE06": 6.45, "HISS": 6.57, "r²SCAN": 7.12}, {"member": "3.5 Å into the amorphous SiO₂ from interface 2, monolayer MoS₂ over amorphous SiO₂ (at O162, which was bonded to two Si)", "note": "In HSE06's charge +2 and +1 the whole sheet has slid along the film, as only so small a cell allows. That is in its energy. In HSE06's charge +2 and +1 the atoms that have moved or rebonded reach nearly or right across the cell, so that form may need its own periodic images. ", "HSE06": 5.23, "HISS": 5.46, "r²SCAN": 5.92}, {"member": "3.2 Å into the amorphous SiO₂ from interface 2, monolayer MoS₂ over amorphous SiO₂ (at O139, which was bonded to two Si)", "note": "In charge +2 the atoms ended in different forms in HSE06 and r²SCAN, so part of their difference is one of structure. A cell of twice the area moves HSE06's energy of charge +2 by +0.16 eV, so the values aren't converged to better than that.", "HSE06": 6.95, "HISS": 7.06, "r²SCAN": 7.5}], "agreement": {"margin": 0.05, "all methods": {"on_each_member's_sign": {"agree": 6, "disagree": 0}, "on_each_pair's_order": {"agree": 14, "disagree": 0, "too_close_to_tell": 1}}, "HISS against HSE06": {"on_each_member's_sign": {"agree": 6, "disagree": 0}, "on_each_pair's_order": {"agree": 14, "disagree": 0, "too_close_to_tell": 1}, "mean_difference": 0.0783, "mean_absolute_difference_as_percent_of_the_mean_size": 1.2, "mean_absolute_difference_in_changes_between_members_as_percent_of_their_mean_size": 12.1}, "r²SCAN against HSE06": {"on_each_member's_sign": {"agree": 6, "disagree": 0}, "on_each_pair's_order": {"agree": 15, "disagree": 0}, "mean_difference": 0.607, "mean_absolute_difference_as_percent_of_the_mean_size": 9.6, "mean_absolute_difference_in_changes_between_members_as_percent_of_their_mean_size": 8.4}}}, {"quantity": "the formation energy of charge +1, in eV, with atoms exchanged with their elements and the Fermi level at the valence edge of monolayer MoS₂", "methods_and_checks": ["Plane-wave PAW DFT, with waves that fade out about a cutoff of 510 eV and end at 561, the one k-point (¼, ¼, ¼) and 0.01 eV of Gaussian smearing. The meta-GGA r²SCAN and the screened hybrid HSE06 each relaxed all the atoms, at a fixed lattice. In this stack r²SCAN has rVV10 and HSE06 has D3(BJ), and the others have no dispersion. In the model that corrects for periodic images, the sheet has its bulk crystal's permittivities over one layer's spacing, and a further 0.6 Å of vacuum, with smoothed edges, parts it from the insulator on each side. That width was fitted to the far atoms' potentials in 58 charged states of such stacks with glasses, and in five with h-BN. Each cell is a periodic stack of 200 to 350 atoms or so, and a charge's images are corrected for in a model of layered dielectrics. Each charge has the lowest form that a search found near that site with the charge kept at the defect. Where a level lies outside the stack's gap, one of its charges is only metastable, and may lie several eV over a form that gives its carrier to the bands. A layer's band edges are calculated apart, in the same functional on a k-mesh, and lined up by the potential at its inner atoms. They are the bulk material's, and lack a thin layer's confinement, though a monolayer's are those of the lone sheet. A crystal's have r²SCAN's shift from spin–orbit coupling, which nothing else has, and a glass's lie in the tails of its bands. Against 10 measured levels of dangling bonds at Si and SiC under SiO₂, HSE06 was 0.58 eV off on average (28% of the gap). That failed our check, as it did no better between like cases than predicting no change. On Si its +1/0 levels were on average 0.31 eV too low (28%), and its 0/−1 levels 0.13 eV too high (12%). On SiC those of a C adatom over a second-layer C, which may not be the measured centre, were 2.01 eV too high (62%). Against 46 measured levels of main-group defects in bulk crystals, placed in the middle of such stacks' channels, HSE06 gave a value for 43, and was 0.13 eV off on average (7% of the gap). That missed our marks, but beat predicting no change between like cases. Against 24 measured levels of transition metals placed likewise, HSE06 was 0.18 eV off on average (13% of the gap). That passed our check. Against 9 measured levels in insulators, which are less surely assigned, HSE06 gave a value for 7, and was 0.54 eV off on average (8% of the insulator's calculated gap), mostly too low. That missed our marks, but beat predicting no change between like cases. Against 36 measured valence offsets at insulators, HSE06 was 0.73 eV off on average (36% of their size), mostly too low. That missed our marks, but beat predicting no change between like cases. HSE06's isotropic hyperfine couplings were a median of 22% from 9 measured ones. That missed our marks, but beat predicting no change between like cases."], "members": [{"member": "7.3 Å into the amorphous SiO₂ from interface 2, monolayer MoS₂ over amorphous SiO₂ (at O170, which was bonded to two Si)", "note": "In HSE06's charge +2 the atoms that have moved or rebonded reach nearly or right across the cell, so that form may need its own periodic images. ", "HSE06": 6.9, "HISS": 7.1, "r²SCAN": 7.2}, {"member": "6.5 Å into the amorphous SiO₂ from interface 2, monolayer MoS₂ over amorphous SiO₂ (at O160, which was bonded to two Si)", "note": "In r²SCAN charge +1 lies 1.10 eV lower, by its relaxation alone, once the defect has moved to a site nearby, which isn't counted here. In HSE06's charge +2 the whole sheet has slid along the film, as only so small a cell allows. That is in its energy. A cell of twice the area moves HSE06's energy of charge +1 by -0.16 eV, so the values aren't converged to better than that.", "HSE06": 7.55, "HISS": 7.69, "r²SCAN": 7.83}, {"member": "5.5 Å into the amorphous SiO₂ from interface 2, monolayer MoS₂ over amorphous SiO₂ (at O103, which was bonded to two Si)", "note": "A cell of twice the area moves HSE06's energy of charge +2 by +0.17 eV, so the values aren't converged to better than that.", "HSE06": 7.03, "HISS": 7.14, "r²SCAN": 7.27}, {"member": "4.0 Å into the amorphous SiO₂ from interface 2, monolayer MoS₂ over amorphous SiO₂ (at O150, which was bonded to two Si)", "HSE06": 6.31, "HISS": 6.45, "r²SCAN": 6.64}, {"member": "3.5 Å into the amorphous SiO₂ from interface 2, monolayer MoS₂ over amorphous SiO₂ (at O162, which was bonded to two Si)", "note": "In HSE06's charge +2 and +1 the whole sheet has slid along the film, as only so small a cell allows. That is in its energy. In HSE06's charge +2 and +1 the atoms that have moved or rebonded reach nearly or right across the cell, so that form may need its own periodic images. ", "HSE06": 5.93, "HISS": 6.27, "r²SCAN": 6.31}, {"member": "3.2 Å into the amorphous SiO₂ from interface 2, monolayer MoS₂ over amorphous SiO₂ (at O139, which was bonded to two Si)", "note": "In charge +2 the atoms ended in different forms in HSE06 and r²SCAN, so part of their difference is one of structure. A cell of twice the area moves HSE06's energy of charge +2 by +0.16 eV, so the values aren't converged to better than that.", "HSE06": 6.8, "HISS": 7.0, "r²SCAN": 7.01}], "agreement": {"margin": 0.05, "all methods": {"on_each_member's_sign": {"agree": 6, "disagree": 0}, "on_each_pair's_order": {"agree": 14, "disagree": 0, "too_close_to_tell": 1}}, "HISS against HSE06": {"on_each_member's_sign": {"agree": 6, "disagree": 0}, "on_each_pair's_order": {"agree": 14, "disagree": 0, "too_close_to_tell": 1}, "mean_difference": 0.188, "mean_absolute_difference_as_percent_of_the_mean_size": 2.8, "mean_absolute_difference_in_changes_between_members_as_percent_of_their_mean_size": 13.4}, "r²SCAN against HSE06": {"on_each_member's_sign": {"agree": 6, "disagree": 0}, "on_each_pair's_order": {"agree": 15, "disagree": 0}, "mean_difference": 0.29, "mean_absolute_difference_as_percent_of_the_mean_size": 4.3, "mean_absolute_difference_in_changes_between_members_as_percent_of_their_mean_size": 11.0}}}, {"quantity": "the formation energy of charge 0, in eV, with atoms exchanged with their elements", "methods_and_checks": ["Plane-wave PAW DFT, with waves that fade out about a cutoff of 510 eV and end at 561, the one k-point (¼, ¼, ¼) and 0.01 eV of Gaussian smearing. The meta-GGA r²SCAN and the screened hybrid HSE06 each relaxed all the atoms, at a fixed lattice. In this stack r²SCAN has rVV10 and HSE06 has D3(BJ), and the others have no dispersion. In the model that corrects for periodic images, the sheet has its bulk crystal's permittivities over one layer's spacing, and a further 0.6 Å of vacuum, with smoothed edges, parts it from the insulator on each side. That width was fitted to the far atoms' potentials in 58 charged states of such stacks with glasses, and in five with h-BN. Each cell is a periodic stack of 200 to 350 atoms or so, and a charge's images are corrected for in a model of layered dielectrics. Each charge has the lowest form that a search found near that site with the charge kept at the defect. Where a level lies outside the stack's gap, one of its charges is only metastable, and may lie several eV over a form that gives its carrier to the bands. A layer's band edges are calculated apart, in the same functional on a k-mesh, and lined up by the potential at its inner atoms. They are the bulk material's, and lack a thin layer's confinement, though a monolayer's are those of the lone sheet. A crystal's have r²SCAN's shift from spin–orbit coupling, which nothing else has, and a glass's lie in the tails of its bands. Against 10 measured levels of dangling bonds at Si and SiC under SiO₂, HSE06 was 0.58 eV off on average (28% of the gap). That failed our check, as it did no better between like cases than predicting no change. On Si its +1/0 levels were on average 0.31 eV too low (28%), and its 0/−1 levels 0.13 eV too high (12%). On SiC those of a C adatom over a second-layer C, which may not be the measured centre, were 2.01 eV too high (62%). Against 46 measured levels of main-group defects in bulk crystals, placed in the middle of such stacks' channels, HSE06 gave a value for 43, and was 0.13 eV off on average (7% of the gap). That missed our marks, but beat predicting no change between like cases. Against 24 measured levels of transition metals placed likewise, HSE06 was 0.18 eV off on average (13% of the gap). That passed our check. Against 9 measured levels in insulators, which are less surely assigned, HSE06 gave a value for 7, and was 0.54 eV off on average (8% of the insulator's calculated gap), mostly too low. That missed our marks, but beat predicting no change between like cases. Against 36 measured valence offsets at insulators, HSE06 was 0.73 eV off on average (36% of their size), mostly too low. That missed our marks, but beat predicting no change between like cases. HSE06's isotropic hyperfine couplings were a median of 22% from 9 measured ones. That missed our marks, but beat predicting no change between like cases."], "members": [{"member": "7.3 Å into the amorphous SiO₂ from interface 2, monolayer MoS₂ over amorphous SiO₂ (at O170, which was bonded to two Si)", "note": "In HSE06's charge +2 the atoms that have moved or rebonded reach nearly or right across the cell, so that form may need its own periodic images. ", "HSE06": 5.79, "HISS": 6.09, "r²SCAN": 5.93}, {"member": "6.5 Å into the amorphous SiO₂ from interface 2, monolayer MoS₂ over amorphous SiO₂ (at O160, which was bonded to two Si)", "note": "In r²SCAN charge +1 lies 1.10 eV lower, by its relaxation alone, once the defect has moved to a site nearby, which isn't counted here. In HSE06's charge +2 the whole sheet has slid along the film, as only so small a cell allows. That is in its energy. A cell of twice the area moves HSE06's energy of charge +1 by -0.16 eV, so the values aren't converged to better than that.", "HSE06": 5.36, "HISS": 5.59, "r²SCAN": 5.5}, {"member": "5.5 Å into the amorphous SiO₂ from interface 2, monolayer MoS₂ over amorphous SiO₂ (at O103, which was bonded to two Si)", "note": "A cell of twice the area moves HSE06's energy of charge +2 by +0.17 eV, so the values aren't converged to better than that.", "HSE06": 5.25, "HISS": 5.48, "r²SCAN": 5.39}, {"member": "4.0 Å into the amorphous SiO₂ from interface 2, monolayer MoS₂ over amorphous SiO₂ (at O150, which was bonded to two Si)", "HSE06": 5.75, "HISS": 6.03, "r²SCAN": 5.9}, {"member": "3.5 Å into the amorphous SiO₂ from interface 2, monolayer MoS₂ over amorphous SiO₂ (at O162, which was bonded to two Si)", "note": "In HSE06's charge +2 and +1 the whole sheet has slid along the film, as only so small a cell allows. That is in its energy. In HSE06's charge +2 and +1 the atoms that have moved or rebonded reach nearly or right across the cell, so that form may need its own periodic images. ", "HSE06": 5.95, "HISS": 6.25, "r²SCAN": 6.03}, {"member": "3.2 Å into the amorphous SiO₂ from interface 2, monolayer MoS₂ over amorphous SiO₂ (at O139, which was bonded to two Si)", "note": "In charge +2 the atoms ended in different forms in HSE06 and r²SCAN, so part of their difference is one of structure. A cell of twice the area moves HSE06's energy of charge +2 by +0.16 eV, so the values aren't converged to better than that.", "HSE06": 5.79, "HISS": 6.04, "r²SCAN": 5.91}], "agreement": {"margin": 0.05, "all methods": {"on_each_member's_sign": {"agree": 6, "disagree": 0}, "on_each_pair's_order": {"agree": 12, "disagree": 0, "too_close_to_tell": 3}}, "HISS against HSE06": {"on_each_member's_sign": {"agree": 6, "disagree": 0}, "on_each_pair's_order": {"agree": 12, "disagree": 0, "too_close_to_tell": 3}, "mean_difference": 0.265, "mean_absolute_difference_as_percent_of_the_mean_size": 4.7, "mean_absolute_difference_in_changes_between_members_as_percent_of_their_mean_size": 12.2}, "r²SCAN against HSE06": {"on_each_member's_sign": {"agree": 6, "disagree": 0}, "on_each_pair's_order": {"agree": 12, "disagree": 0, "too_close_to_tell": 3}, "mean_difference": 0.128, "mean_absolute_difference_as_percent_of_the_mean_size": 2.3, "mean_absolute_difference_in_changes_between_members_as_percent_of_their_mean_size": 8.5}}}]}